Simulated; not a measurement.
{"formula": "Sr2Pd4CuSb3", "space_group": "P-4m2", "property": "Mössbauer parameters", "of": {"nucleus": "121Sb"}, "method": {"name": "r²SCAN", "program": "dft", "known_error": "In our tests its isomer shifts missed 16 measured ones by 0.5 mm/s on average, and its quadrupole couplings missed 83 measured ones of various elements, three of them Sb's, by 10% in the median."}, "notes": ["The parameters are for atoms at rest. Velocities are for the γ ray of 37.13 keV. The coupling is eQVzz, for the ground level's tabulated quadrupole moment Q of −543 mb (Stone, IAEA, INDC(NDS)-0833, 2021). A site's number counts its element's sites in the structure's order.", "The isomer shift is against InSb, from the density at the nucleus by a straight line that is fitted to the measured shifts of 16 sites. In our tests that line put InSb itself at +0.47 mm/s, and not at zero. How well it ranks similar crystals hasn't been tested.", "Spin–orbit coupling is left out, which can move the gradients at and beside Sb. In our tests it moved some heavy elements' by next to nothing, and Bi's in Bi₂Se₃ by over half."], "values": {"sites": {"Sb1": {"isomer_shift_mm_per_s": 1.47, "quadrupole_coupling_mm_per_s": 2.33, "Vzz_1e21_V_per_m2": -5.32, "asymmetry": 0, "Vzz_axis": "along c"}, "Sb2": {"isomer_shift_mm_per_s": 1.35, "quadrupole_coupling_mm_per_s": -1.03, "Vzz_1e21_V_per_m2": 2.35, "asymmetry": 0.02, "Vzz_axis": "along c (towards a neighbouring Pd)"}}, "mean_isomer_shift_mm_per_s": 1.39}, "structure": {"cell": {"a": 4.587, "c": 10.512}, "sites": [["Sr", "2g", 0, 0.5, 0.254], ["Pd", "1a", 0, 0, 0], ["Pd", "1b", 0.5, 0.5, 0], ["Pd", "2g", 0, 0.5, 0.6178], ["Cu", "1c", 0.5, 0.5, 0.5], ["Sb", "1d", 0, 0, 0.5], ["Sb", "2g", 0, 0.5, 0.8676]], "relaxed_in": "r²SCAN", "starting_structure": "a calculated one from the Alexandria database"}, "ground_state": {"method": "r²SCAN", "program": "dft", "energy_above_hull_meV_per_atom": 14, "magnetic_order": "none"}, "notes_on_the_results": {"notes": ["By Löwdin's projections, Sb1's valence shell holds 1.50 s and 3.66 p electrons, of which the p orbital along the axis of Vzz holds 1.23 electrons, and the two across it 1.22 each on average; Sb2's valence shell holds 1.50 s and 3.55 p electrons, of which the p orbital along the axis of Vzz holds 1.15 electrons, and the two across it 1.20 each on average. These counts move charge from anions to cations, so they compare only between sites with like neighbours, and to about 0.03 electron. In our tests an imbalance of under 0.2 electron followed the gradient poorly. In a few test crystals an s electron was worth about −19 mm/s of shift, and a p electron +1."]}, "run_times": {"this_property": ["r²SCAN single point with electric field gradients (10 atoms, 1,800 k-points): 39 s on 16 vCPUs (Intel Xeon).", "r²SCAN single point with electric field gradients (10 atoms, 800 k-points): 62 s on 4 vCPUs (AMD EPYC).", "r²SCAN single point (10 atoms, 384 k-points): 61 s on 4 vCPUs (AMD EPYC).", "Together these used 19 vCPU-minutes."]}}